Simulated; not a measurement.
{"formula": "Ni2SbTe", "space_group": "Pbcm", "property": "Bader charges", "method": {"name": "r²SCAN, with Bader's analysis of the density", "program": "our DFT code", "known_error": "In our tests on over 100 crystals, our DFT code's and VASP's mean charges of an element differed by 0.01 e in the median, and by about 0.3 e at most, in perchlorates, where our DFT code's match a calculation with all the electrons."}, "notes": ["Sites are numbered by element in the order of the structure's list, and are given only where an element's atoms differ by 0.05 e or more.", "A Bader charge is not an oxidation state: in a salt it's usually smaller, and in an alloy it also counts how the atoms share the space.", "Our own script averages the atoms' charges, and gives any maximum of the density on a bond between two like atoms of a non-metal or metalloid to those atoms.", "Electrons between the atoms, as in an electride, count as an atom's unless the density has a maximum there.", "The values leave out spin–orbit coupling."], "values": {"mean_charges_e": {"Ni": -0.06, "Sb": 0.2, "Te": -0.09}, "charges_of_unlike_sites_e": {"Ni1": -0.1, "Ni2": -0.01}, "mean_basin_volumes_Å3": {"Ni": 12.5, "Sb": 21.9, "Te": 23.9}}, "structure": {"cell": {"a": 7.967, "b": 6.852, "c": 5.19}, "sites": [["Ni", "4c", 0.1255, 0.25, 0], ["Ni", "4c", 0.6291, 0.25, 0], ["Sb", "4d", 0.1205, 0.5862, 0.25], ["Te", "4d", 0.372, 0.0801, 0.25]], "relaxed_in": "r²SCAN", "starting_structure": "a calculated one from the Alexandria database"}, "ground_state": {"method": "r²SCAN", "program": "our DFT code", "energy_above_hull_meV_per_atom": 43, "magnetic_order": "none"}, "run_times": {"this_property": ["Our DFT code, r²SCAN single point with Bader charges (16 atoms, 320 k-points): 15 s on 16 vCPUs (AMD EPYC)."]}}